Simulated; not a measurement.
{"series": "Exchange of hydroxide, oxide or water for L, with a charge of 0, to give Si(IV) with 2 × L, at a net charge of −2", "what_changes": "the ligand L", "about": "These values are gathered from the members' own records, and the series may have further members that aren't given here. A pair of members is compared in the methods that have both. The methods disagree on it if two put it in opposite orders, each by more than any stated margin, and it's otherwise too close to tell if one is within that margin. Signs are counted likewise. A percentage is null where the mean size is within the margin. Agreement between methods doesn't show that they're right.", "quantities": [{"quantity": "log₁₀ K of exchange, with 12 outer waters", "methods_and_checks": ["Single points in def2-TZVPD and SMD water, with any CCSD(T) in a local approximation (DLPNO) and near its basis limit, on B3LYP-D4's structures and vibrations of the lowest forms that a learned potential proposed, at 25 °C. Any CCSD(T) has ωB97M-V's outer waters. All methods share their arrangements, which scatter by about 6 kJ/mol a solute, so small differences between members may be chance. We found too few measured constants of this sort to check it. As a rough guide, this is the check of our binding constants. Against 553 binding constants that were measured, or follow from measured constants, ωB97M-V's values with 12 outer waters were 2.5 powers of ten off on average (50% of their mean size), with a mean error of +1.8."], "members": [{"member": "acetate, as C₂H₄O₂", "note": "[SiO₂(C₂H₃O₂)(OH)]²⁻ + C₂H₄O₂ + H₂O ⇌ [Si(C₂H₃O₂)₂(OH)₄]²⁻.", "ωB97M-V": -1.8, "PBE0-D3(BJ)": -5.8, "r²SCAN-D4": -4.3, "CCSD(T)": -2.7}, {"member": "catecholate, as C₆H₆O₂", "note": "[SiO(C₆H₄O₂)(OH)₂]²⁻ + C₆H₆O₂ ⇌ [Si(C₆H₄O₂)₂(OH)₂]²⁻ + H₂O.", "ωB97M-V": 9.2, "PBE0-D3(BJ)": 6.8, "r²SCAN-D4": 7.1}, {"member": "fluoride, as HF", "note": "[SiO₂F(OH)]²⁻ + HF ⇌ [SiO₂F₂]²⁻ + H₂O.", "ωB97M-V": 6.0, "PBE0-D3(BJ)": 4.6, "r²SCAN-D4": 4.3, "CCSD(T)": 5.9}, {"member": "glycinate, as C₂H₅NO₂", "note": "[Si(C₂H₄NO₂)(OH)₅]²⁻ + C₂H₅NO₂ ⇌ [Si(C₂H₄NO₂)₂(OH)₄]²⁻ + H₂O.", "ωB97M-V": -0.9, "PBE0-D3(BJ)": -2.0, "r²SCAN-D4": -3.8, "CCSD(T)": -0.7}, {"member": "malonate, as C₃H₄O₄", "note": "[Si(C₃H₂O₄)(OH)₄]²⁻ + C₃H₄O₄ ⇌ [Si(C₃H₂O₄)₂(OH)₂]²⁻ + 2 H₂O. Its record lists a doubt.", "ωB97M-V": 7.8, "PBE0-D3(BJ)": 6.6, "r²SCAN-D4": 5.9, "CCSD(T)": 7.2}, {"member": "oxalate, as C₂H₂O₄", "note": "[Si(C₂O₄)(OH)₄]²⁻ + C₂H₂O₄ ⇌ [Si(C₂O₄)₂(OH)₂]²⁻ + 2 H₂O.", "ωB97M-V": 12.0, "PBE0-D3(BJ)": 13.1, "r²SCAN-D4": 10.3, "CCSD(T)": 12.7}, {"member": "silicate, as H₄SiO₄", "note": "[SiO(H₂SiO₄)(OH)₂]²⁻ + H₄SiO₄ ⇌ [SiO(H₂SiO₄)(H₃SiO₄)(OH)]²⁻ + H₂O.", "ωB97M-V": 4.9, "PBE0-D3(BJ)": 5.2, "r²SCAN-D4": 4.4, "CCSD(T)": 4.9}], "agreement": {"margin": 0.5, "all methods": {"on_each_member's_sign": {"agree": 7, "disagree": 0}, "on_each_pair's_order": {"agree": 18, "disagree": 1, "too_close_to_tell": 2}}, "PBE0-D3(BJ) against ωB97M-V": {"on_each_member's_sign": {"agree": 7, "disagree": 0}, "on_each_pair's_order": {"agree": 19, "disagree": 1, "too_close_to_tell": 1}, "mean_difference": -1.24, "mean_absolute_difference_as_percent_of_the_mean_size": 27.0, "mean_absolute_difference_in_changes_between_members_as_percent_of_their_mean_size": 32.6}, "r²SCAN-D4 against ωB97M-V": {"on_each_member's_sign": {"agree": 7, "disagree": 0}, "on_each_pair's_order": {"agree": 19, "disagree": 0, "too_close_to_tell": 2}, "mean_difference": -1.9, "mean_absolute_difference_as_percent_of_the_mean_size": 31.2, "mean_absolute_difference_in_changes_between_members_as_percent_of_their_mean_size": 14.3}, "CCSD(T) against ωB97M-V": {"on_each_member's_sign": {"agree": 6, "disagree": 0}, "on_each_pair's_order": {"agree": 15, "disagree": 0}, "mean_difference": -0.117, "mean_absolute_difference_as_percent_of_the_mean_size": 7.5, "mean_absolute_difference_in_changes_between_members_as_percent_of_their_mean_size": 10.9}}}, {"quantity": "log₁₀ K of exchange, with no outer waters", "methods_and_checks": ["Single points in def2-TZVPD and SMD water, with any CCSD(T) in a local approximation (DLPNO) and near its basis limit, on B3LYP-D4's structures and vibrations of the lowest forms that a learned potential proposed, at 25 °C. Each species' form was chosen by ωB97M-V, allowing for outer waters, and so needn't be its lowest without them, or in another method. We found too few measured constants of this sort to check it. As a rough guide, this is the check of our binding constants. Against 553 binding constants that were measured, or follow from measured constants, ωB97M-V's values with no outer waters were 9.3 powers of ten off on average (185% of their mean size), with a mean error of +9.3."], "members": [{"member": "acetate, as C₂H₄O₂", "note": "[SiO₂(C₂H₃O₂)(OH)]²⁻ + C₂H₄O₂ + H₂O ⇌ [Si(C₂H₃O₂)₂(OH)₄]²⁻.", "ωB97M-V": 4.3, "PBE0-D3(BJ)": 3.3, "r²SCAN-D4": 5.2, "LC-ωPBE-D3(BJ)": 3.3, "CCSD(T)": 3.3}, {"member": "catecholate, as C₆H₆O₂", "note": "[SiO(C₆H₄O₂)(OH)₂]²⁻ + C₆H₆O₂ ⇌ [Si(C₆H₄O₂)₂(OH)₂]²⁻ + H₂O.", "ωB97M-V": 11.5, "PBE0-D3(BJ)": 10.2, "r²SCAN-D4": 11.1, "LC-ωPBE-D3(BJ)": 11.6}, {"member": "fluoride, as HF", "note": "[SiO₂F(OH)]²⁻ + HF ⇌ [SiO₂F₂]²⁻ + H₂O.", "ωB97M-V": 9.3, "PBE0-D3(BJ)": 9.2, "r²SCAN-D4": 9.6, "LC-ωPBE-D3(BJ)": 9.2, "CCSD(T)": 9.2}, {"member": "glycinate, as C₂H₅NO₂", "note": "[Si(C₂H₄NO₂)(OH)₅]²⁻ + C₂H₅NO₂ ⇌ [Si(C₂H₄NO₂)₂(OH)₄]²⁻ + H₂O.", "ωB97M-V": 2.5, "PBE0-D3(BJ)": 3.0, "r²SCAN-D4": 1.7, "LC-ωPBE-D3(BJ)": 3.3, "CCSD(T)": 2.8}, {"member": "malonate, as C₃H₄O₄", "note": "[Si(C₃H₂O₄)(OH)₄]²⁻ + C₃H₄O₄ ⇌ [Si(C₃H₂O₄)₂(OH)₂]²⁻ + 2 H₂O. Its record lists a doubt.", "ωB97M-V": 6.6, "PBE0-D3(BJ)": 6.2, "r²SCAN-D4": 5.7, "LC-ωPBE-D3(BJ)": 8.0, "CCSD(T)": 6.0}, {"member": "oxalate, as C₂H₂O₄", "note": "[Si(C₂O₄)(OH)₄]²⁻ + C₂H₂O₄ ⇌ [Si(C₂O₄)₂(OH)₂]²⁻ + 2 H₂O.", "ωB97M-V": 18.6, "PBE0-D3(BJ)": 19.2, "r²SCAN-D4": 18.3, "LC-ωPBE-D3(BJ)": 19.8, "CCSD(T)": 19.3}, {"member": "silicate, as H₄SiO₄", "note": "[SiO(H₂SiO₄)(OH)₂]²⁻ + H₄SiO₄ ⇌ [SiO(H₂SiO₄)(H₃SiO₄)(OH)]²⁻ + H₂O.", "ωB97M-V": 6.9, "PBE0-D3(BJ)": 7.9, "r²SCAN-D4": 8.1, "LC-ωPBE-D3(BJ)": 7.6, "CCSD(T)": 6.9}], "agreement": {"margin": 0.5, "all methods": {"on_each_member's_sign": {"agree": 7, "disagree": 0}, "on_each_pair's_order": {"agree": 18, "disagree": 0, "too_close_to_tell": 3}}, "PBE0-D3(BJ) against ωB97M-V": {"on_each_member's_sign": {"agree": 7, "disagree": 0}, "on_each_pair's_order": {"agree": 19, "disagree": 0, "too_close_to_tell": 2}, "mean_difference": -0.1, "mean_absolute_difference_as_percent_of_the_mean_size": 8.2, "mean_absolute_difference_in_changes_between_members_as_percent_of_their_mean_size": 16.8}, "r²SCAN-D4 against ωB97M-V": {"on_each_member's_sign": {"agree": 7, "disagree": 0}, "on_each_pair's_order": {"agree": 19, "disagree": 0, "too_close_to_tell": 2}, "mean_difference": 0.0, "mean_absolute_difference_as_percent_of_the_mean_size": 8.0, "mean_absolute_difference_in_changes_between_members_as_percent_of_their_mean_size": 15.9}, "LC-ωPBE-D3(BJ) against ωB97M-V": {"on_each_member's_sign": {"agree": 7, "disagree": 0}, "on_each_pair's_order": {"agree": 19, "disagree": 0, "too_close_to_tell": 2}, "mean_difference": 0.443, "mean_absolute_difference_as_percent_of_the_mean_size": 8.9, "mean_absolute_difference_in_changes_between_members_as_percent_of_their_mean_size": 16.1}, "CCSD(T) against ωB97M-V": {"on_each_member's_sign": {"agree": 6, "disagree": 0}, "on_each_pair's_order": {"agree": 13, "disagree": 0, "too_close_to_tell": 2}, "mean_difference": -0.117, "mean_absolute_difference_as_percent_of_the_mean_size": 5.6, "mean_absolute_difference_in_changes_between_members_as_percent_of_their_mean_size": 11.8}}}, {"quantity": "the product's shortest bond from the centre to that ligand, in Å", "methods_and_checks": ["B3LYP-D4 in C-PCM water, with no outer waters. Each species' form was chosen by ωB97M-V, allowing for outer waters, and so needn't be its lowest without them, or in another method."], "members": [{"member": "acetate, as C₂H₄O₂", "note": "In [Si(C₂H₃O₂)₂(OH)₄]²⁻.", "B3LYP-D4": 1.996}, {"member": "catecholate, as C₆H₆O₂", "note": "In [Si(C₆H₄O₂)₂(OH)₂]²⁻.", "B3LYP-D4": 1.82}, {"member": "fluoride, as HF", "note": "In [SiO₂F₂]²⁻.", "B3LYP-D4": 1.671}, {"member": "glycinate, as C₂H₅NO₂", "note": "In [Si(C₂H₄NO₂)₂(OH)₄]²⁻.", "B3LYP-D4": 2.011}, {"member": "malonate, as C₃H₄O₄", "note": "In [Si(C₃H₂O₄)₂(OH)₂]²⁻.", "B3LYP-D4": 1.819}, {"member": "oxalate, as C₂H₂O₄", "note": "In [Si(C₂O₄)₂(OH)₂]²⁻.", "B3LYP-D4": 1.833}, {"member": "silicate, as H₄SiO₄", "note": "In [SiO(H₂SiO₄)(H₃SiO₄)(OH)]²⁻.", "B3LYP-D4": 1.645}]}]}